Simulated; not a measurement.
{"material": "Ir(001) on MgO(001) (rock salt structure)", "family": "metal films on oxides and halides", "design": {"metal": "Ir(001)", "substrate": "MgO(001)"}, "interface": "Ir(001) on MgO(001) (rock salt structure)", "metal_structure": "fcc", "model": "A clean film on a clean face, at 0 K. It is strained to a common cell with at least six of its atoms to a layer, and never to a smaller one or a multiple of that, even where the two lattices match, so it usually meets the face at many different sites. The work of adhesion is the work to part them, or twice the metal's surface energy if that is less. The contact angle follows from it by the Young–Dupré equation.", "method": "r²SCAN+rVV10 with PAW at 450 eV, in the DFT code. The learned potential PET-MAD searched for the face's reconstruction and the film's placing, and DFT relaxed the lowest that it found, with the ceramic's lower half held and the film's outer layers rigid. There is no dipole correction. Each material's crystal and surface energy, and an insulator's band edges, were calculated once beforehand, and aren't among this design's timed runs.", "check_against_measurements": {"summary": "The work of adhesion was compared with published wetting, mostly read at second hand (Harding 1970, Ogino 1973, Li 1992, Gladkikh 2015, and others). Nearly all is of liquid drops, whose works were divided by 0.78, the median ratio of the liquids' measured tensions to the calculated surface energies. On 46 pairs, changes were 0.73 J/m² off, against 0.84 for predicting none, but changes of substrate alone were no better than predicting none, and Fe, Co and Ni on silica came out about 1 J/m² too low. So the least change is supported only for a change of metal. A single contact angle, fitted to all pairs, does better, at 0.60. Pairs that reacted in the laboratory were left out, though some are allowed here, such as Ti on MgO. The angle was not scored, and the height and the barrier are unchecked. Three pairs that were found later, on Y₂O₃ and BaTiO₃, were missed by 0.4 to 0.6 J/m², and leave those figures nearly as they are. Only 16 of the listed crystals were compared, so the rest are unchecked, as are films of Sb, Bi and compounds.", "properties": {"work of adhesion": {"bar": "missed, with an error in a change of 0.73 J/m² where at most 0.45 was allowed, and 73% of signs right where 80% were needed", "least_change_taken_as_resolved": "0.8 J/m²"}}, "failed": {"a work of adhesion's change between two substrates": "an error in a change of 0.68 J/m², against a bar of 0.45 and 0.60 for predicting no change"}}, "known_limit": "The work to part is the strained film's, while the metal's surface energy is the unstrained one. The contact angle, the cap on the work of adhesion and any interface energy therefore mix the two, and may be biased where the strain changes the film's area by over 5%, as it does in this cell. The size of that bias wasn't calculated.", "work_of_adhesion_J_per_m2": 1.16, "work_to_part_J_per_m2": 1.16, "work_to_part_before_sides_relax_J_per_m2": 1.38, "work_to_part_by_PET_MAD_J_per_m2": 0.61, "given_back_as_sides_relax_J_per_m2": {"film": 0.12, "ceramic": 0.11}, "contact_angle_degrees": 132, "metal_surface_energy_J_per_m2": 3.55, "ceramic_surface_energy_mean_of_both_faces_J_per_m2": 1.26, "first_layer_above_highest_ceramic_atom_angstrom": 2.42, "first_layer_to_nearest_ceramic_atom": {"Ir–O": {"least_angstrom": 2.31, "mean_angstrom": 2.85, "film_atoms": 9, "film_atoms_near_the_least": 2, "near_means_within_angstrom": 0.35}, "Ir–Mg": {"least_angstrom": 2.71, "mean_angstrom": 2.87, "film_atoms": 9, "film_atoms_near_the_least": 8, "near_means_within_angstrom": 0.35}}, "in_the_top_angstrom_of_a_cell_of_the_bare_face": "1 O and 1 Mg", "area_angstrom2": 70.4, "film_principal_strains": [0.0316, 0.0316], "angle_as_laid_between_film_shortest_in_plane_bond_and_face_shortest_repeat_degrees": 45.0, "k_mesh": [3, 3, 1], "electron_barrier_with_HSE06_edges_eV": 3.9, "ceramic_HSE06_gap_on_its_mesh_eV": 6.61, "barrier_range_over_the_middle_atoms_eV": 0.43, "barrier_definition": "The bulk's HSE06 conduction edge, lined up on the electrostatic potential at the slab's middle atoms, less the slab's r²SCAN+rVV10 Fermi level. The range is the span of those atoms' line-ups. That span is between single sites of a thin, relaxed slab, and isn't the mean's error. In 173 test designs the innermost atoms alone moved the mean by at most about 0.25 eV.", "bulk_HSE06_and_r2SCAN_edges_seconds_on_16_CPUs": 3, "structure_relaxed_by_PET_MAD": {"cell_angstrom": [[5.933, 5.933, 0.0], [-5.933, 5.933, 0.0], [0.0, 0.0, 25.643]], "elements": ["O", "O", "O", "O", "O", "O", "O", "O", "Mg", "Mg", "Mg", "Mg", "Mg", "Mg", "Mg", "Mg", "O", "O", "O", "O", "O", "O", "O", "O", "Mg", "Mg", "Mg", "Mg", "Mg", "Mg", "Mg", "Mg", "O", "O", "O", "O", "O", "O", "O", "O", "Mg", "Mg", "Mg", "Mg", "Mg", "Mg", "Mg", "Mg", "O", "O", "O", "O", "O", "O", "O", "O", "Mg", "Mg", "Mg", "Mg", "Mg", "Mg", "Mg", "Mg", "Ir", "Ir", "Ir", "Ir", "Ir", "Ir", "Ir", "Ir", "Ir", "Ir", "Ir", "Ir", "Ir", "Ir", "Ir", "Ir", "Ir", "Ir", "Ir", "Ir", "Ir", "Ir", "Ir", "Ir", "Ir", "Ir", "Ir", "Ir", "Ir", "Ir", "Ir", "Ir", "Ir", "Ir", "Ir", "Ir"], "positions_angstrom": [[-1.483, 4.45, 5.5], [-1.483, 7.416, 5.5], [1.483, 1.483, 5.5], [1.483, 4.45, 5.5], [1.483, 7.416, 5.5], [-4.45, 4.45, 5.5], [4.45, 4.45, 5.5], [-1.483, 1.483, 5.5], [-2.966, 2.966, 5.54], [-2.966, 5.933, 5.54], [0.0, -0.0, 5.54], [-0.0, 2.966, 5.54], [0.0, 5.933, 5.54], [-0.0, 8.899, 5.54], [2.966, 2.966, 5.54], [2.966, 5.933, 5.54], [-2.966, 2.966, 7.622], [-2.966, 5.933, 7.622], [0.0, 0.0, 7.622], [0.0, 2.966, 7.622], [-0.0, 5.933, 7.622], [-0.0, 8.899, 7.622], [2.966, 2.966, 7.622], [2.966, 5.933, 7.622], [-1.483, 4.45, 7.622], [-1.483, 7.416, 7.622], [1.483, 1.483, 7.622], [1.483, 4.45, 7.622], [1.483, 7.416, 7.622], [-4.45, 4.45, 7.622], [4.45, 4.45, 7.622], [-1.483, 1.483, 7.622], [-1.457, 4.462, 9.722], [-1.456, 7.405, 9.723], [1.484, 1.498, 9.688], [1.484, 4.496, 9.77], [1.484, 7.372, 9.774], [-4.449, 4.434, 9.691], [4.427, 4.462, 9.722], [-1.508, 1.472, 9.722], [-2.967, 2.972, 9.737], [-2.976, 5.934, 9.725], [0.01, 0.001, 9.726], [0.002, 2.959, 9.736], [-0.008, 5.933, 9.714], [0.001, 8.907, 9.738], [2.966, 2.96, 9.736], [2.977, 5.933, 9.713], [-2.962, 2.964, 11.772], [-2.966, 5.933, 11.737], [0.004, 0.001, 11.739], [0.001, 2.969, 11.766], [-0.026, 5.931, 12.097], [0.0, 8.899, 11.776], [2.97, 2.97, 11.763], [3.0, 5.932, 12.096], [-1.517, 4.428, 11.88], [-1.519, 7.439, 11.887], [1.485, 1.47, 11.891], [1.486, 4.396, 11.915], [1.486, 7.469, 11.917], [-4.448, 4.465, 11.891], [4.486, 4.428, 11.883], [-1.445, 1.507, 11.888], [-0.459, 13.828, 14.58], [1.495, 11.837, 14.592], [-2.483, 15.776, 14.574], [-2.523, 11.839, 14.36], [-0.461, 9.842, 14.57], [-4.438, 13.861, 14.646], [1.493, 15.744, 14.642], [3.449, 13.827, 14.584], [-0.434, 17.776, 14.361], [-0.498, 15.831, 16.342], [1.494, 13.793, 16.416], [3.521, 11.831, 16.292], [-2.446, 13.771, 16.345], [-0.529, 11.832, 16.291], [1.494, 9.879, 16.412], [-4.438, 11.835, 16.337], [-2.446, 9.901, 16.341], [-0.496, 7.838, 16.345], [-0.484, 13.813, 18.226], [1.494, 11.835, 18.226], [-2.462, 15.79, 18.226], [-2.462, 11.835, 18.226], [-0.484, 9.858, 18.226], [-4.439, 13.813, 18.226], [1.494, 15.79, 18.226], [3.471, 13.813, 18.226], [-0.484, 17.768, 18.226], [-0.484, 15.79, 20.143], [1.494, 13.813, 20.143], [3.471, 11.835, 20.143], [-2.462, 13.813, 20.143], [-0.484, 11.835, 20.143], [1.494, 9.858, 20.143], [-4.439, 11.835, 20.143], [-2.462, 9.858, 20.143], [-0.484, 7.88, 20.143]]}, "structure_relaxed_by_DFT": {"cell_angstrom": [[5.933, 5.933, 0.0], [-5.933, 5.933, 0.0], [0.0, 0.0, 25.643]], "elements": ["O", "O", "O", "O", "O", "O", "O", "O", "Mg", "Mg", "Mg", "Mg", "Mg", "Mg", "Mg", "Mg", "O", "O", "O", "O", "O", "O", "O", "O", "Mg", "Mg", "Mg", "Mg", "Mg", "Mg", "Mg", "Mg", "O", "O", "O", "O", "O", "O", "O", "O", "Mg", "Mg", "Mg", "Mg", "Mg", "Mg", "Mg", "Mg", "O", "O", "O", "O", "O", "O", "O", "O", "Mg", "Mg", "Mg", "Mg", "Mg", "Mg", "Mg", "Mg", "Ir", "Ir", "Ir", "Ir", "Ir", "Ir", "Ir", "Ir", "Ir", "Ir", "Ir", "Ir", "Ir", "Ir", "Ir", "Ir", "Ir", "Ir", "Ir", "Ir", "Ir", "Ir", "Ir", "Ir", "Ir", "Ir", "Ir", "Ir", "Ir", "Ir", "Ir", "Ir", "Ir", "Ir", "Ir", "Ir"], "positions_angstrom": [[-1.483, 4.45, 5.5], [-1.483, 7.416, 5.5], [1.483, 1.483, 5.5], [1.483, 4.45, 5.5], [1.483, 7.416, 5.5], [-4.45, 4.45, 5.5], [4.45, 4.45, 5.5], [-1.483, 1.483, 5.5], [-2.966, 2.966, 5.54], [-2.966, 5.933, 5.54], [0.0, -0.0, 5.54], [0.0, 2.966, 5.54], [0.0, 5.933, 5.54], [0.0, 8.899, 5.54], [2.966, 2.966, 5.54], [2.966, 5.933, 5.54], [-2.966, 2.966, 7.622], [-2.966, 5.933, 7.622], [0.0, 0.0, 7.622], [0.0, 2.966, 7.622], [0.0, 5.933, 7.622], [0.0, 8.899, 7.622], [2.966, 2.966, 7.622], [2.966, 5.933, 7.622], [-1.483, 4.45, 7.622], [-1.483, 7.416, 7.622], [1.483, 1.483, 7.622], [1.483, 4.45, 7.622], [1.483, 7.416, 7.622], [-4.45, 4.45, 7.622], [4.45, 4.45, 7.622], [-1.483, 1.483, 7.622], [-1.46, 4.457, 9.728], [-1.457, 7.41, 9.729], [1.483, 1.499, 9.694], [1.483, 4.483, 9.774], [1.483, 7.387, 9.782], [-4.45, 4.432, 9.698], [4.426, 4.457, 9.727], [-1.51, 1.477, 9.728], [-2.967, 2.973, 9.725], [-2.973, 5.934, 9.706], [0.007, 0.001, 9.706], [0.001, 2.961, 9.722], [-0.004, 5.933, 9.709], [0.0, 8.906, 9.725], [2.965, 2.961, 9.722], [2.97, 5.933, 9.71], [-2.961, 2.983, 11.813], [-2.973, 5.934, 11.732], [0.006, 0.002, 11.73], [-0.003, 2.953, 11.798], [-0.03, 5.932, 12.022], [-0.006, 8.917, 11.817], [2.969, 2.954, 11.796], [2.997, 5.932, 12.02], [-1.506, 4.443, 11.837], [-1.511, 7.424, 11.841], [1.483, 1.467, 11.83], [1.484, 4.407, 11.894], [1.484, 7.457, 11.901], [-4.45, 4.472, 11.832], [4.472, 4.444, 11.836], [-1.456, 1.491, 11.84], [-0.466, 13.847, 14.449], [1.494, 11.833, 14.444], [-2.484, 15.746, 14.44], [-2.535, 11.838, 14.298], [-0.464, 9.812, 14.435], [-4.44, 13.818, 14.575], [1.492, 15.778, 14.566], [3.451, 13.846, 14.453], [-0.418, 17.771, 14.298], [-0.522, 15.843, 16.215], [1.491, 13.77, 16.26], [3.49, 11.829, 16.149], [-2.426, 13.753, 16.221], [-0.503, 11.828, 16.146], [1.491, 9.895, 16.257], [-4.441, 11.829, 16.237], [-2.424, 9.912, 16.214], [-0.521, 7.822, 16.221], [-0.485, 13.809, 18.095], [1.492, 11.831, 18.095], [-2.463, 15.787, 18.095], [-2.463, 11.831, 18.095], [-0.485, 9.854, 18.095], [-4.441, 13.809, 18.095], [1.492, 15.787, 18.095], [3.47, 13.809, 18.095], [-0.485, 17.764, 18.095], [-0.485, 15.787, 20.012], [1.492, 13.809, 20.012], [3.47, 11.831, 20.012], [-2.463, 13.809, 20.012], [-0.485, 11.831, 20.012], [1.492, 9.854, 20.012], [-4.441, 11.831, 20.012], [-2.463, 9.854, 20.012], [-0.485, 7.876, 20.012]]}, "run_times": ["search of a film's placings with PET-MAD (100 atoms): 66 s on 16 vCPUs (AMD EPYC).", "r²SCAN+rVV10 relaxation of a slab, 5 runs (36 to 100 atoms): 23 to 567 s each on 16 vCPUs (AMD EPYC, Intel Xeon).", "r²SCAN+rVV10 levels of a slab (100 atoms): 106 s on 16 vCPUs (Intel Xeon)."]}